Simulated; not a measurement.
{"formula": "TiCo3", "space_group": "P6_3/mmc", "property": "plasma frequency and Fermi velocity", "method": {"name": "r²SCAN", "program": "The DFT code and BoltzTraP2 26.3.1", "known_error": "In our tests on 28 metals, its plasma frequencies missed the measured ones by 13% in the median and were mostly too high, most of all in the magnets Fe and FeSn, at 1.7 and 2.6 times the measured."}, "notes": ["BoltzTraP2 interpolated the bands from 444 irreducible k-points. The sums over the Fermi surface are at 300 K, without spin–orbit coupling. The plasma frequency is Drude's, unscreened. All electrons are taken to have one mean free path λ, which isn't calculated. Correlations that make electrons heavier are left out.", "These are the figures of the magnetic order that is given, and can change much with that order.", "The remaining notes are on the crystal's structure and ground state.", "r²SCAN puts the magnetic metals Cr, Fe and Co too low in energy beside many of their compounds, so one that has been made can seem unstable, most of all where that element is among its competing phases.", "r²SCAN can give a metal moments that are too large, or that the real one lacks, and can choose the wrong order."], "caution": "The crystal's structure or ground state is in some doubt; see the notes after the results.", "structure": {"cell": {"a": 5.036, "c": 4.24}, "sites": [["Ti", "2c", "1/3", "2/3", 0.25], ["Co", "6h", 0.8382, 0.6764, 0.25]], "relaxed_in": "r²SCAN", "starting_structure": "a calculated one from the Open Quantum Materials Database"}, "values": {"plasma_frequency_eV": 4.18, "rms_fermi_velocity_1e5_m_per_s": 2.68, "resistivity_times_mean_free_path_1e-16_ohm_m2": 10.0, "lowest_plasma_frequency_eV": 3.35, "highest_plasma_frequency_eV": 5.46, "resistivity_times_mean_free_path_along_best_axis_1e-16_ohm_m2": 5.72, "resistivity_times_mean_free_path_along_worst_axis_1e-16_ohm_m2": 16.0, "spin_polarisation_of_current_percent": 6}, "ground_state": {"method": "r²SCAN", "program": "dft", "energy_above_hull_meV_per_atom": 97, "magnetic_order": "ferrimagnetic"}, "notes_on_the_results": {"notes": ["The plasma frequency is 3.35 eV in the ab plane and 5.46 along c, with a root mean square of 4.18.", "The resistivity times λ is 16.0 × 10⁻¹⁶ Ω m² in the ab plane and 5.72 along c, with a harmonic mean of 10.0.", "The mean plasma frequency is 3.05 eV for the majority spin and 2.86 eV for the minority spin, which add in squares. In these sums the two spins have 0.10 and 0.98 states per eV and atom, with root-mean-square velocities of 6.32 and 1.93 × 10⁵ m/s. With one relaxation time, the current's spin polarisation is 6%, in favour of the majority spin.", "The remaining notes are on the crystal's structure and ground state.", "Another structure of this formula, a measured one (COD 1523987) in space group Pm-3m, lies 53 meV per atom below the crystal."]}, "run_times": {"this_property": ["r²SCAN single point with band energies, 5 runs (8 atoms, 1,200 k-points, spin-polarised): from 12 s (bands at 72 k-points) to 42 s (bands at 444 k-points) on 16 vCPUs (Intel Xeon), summing to 2.0 min.", "BoltzTraP2, band interpolation and Boltzmann transport, 3 runs (8 atoms): from 18 s (17 bands, 72 irreducible k-points) to 25 s (17 bands, 444 irreducible k-points) on 4 vCPUs (AMD EPYC), summing to 64 s.", "Together these used 36 vCPU-minutes."]}}